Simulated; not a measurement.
{"step": "Si3H8* → SiH3SiHSiH3* + H*", "covered_by": "F*, 16 in the cell, or 10.1 a nm²", "face": "MnP-type RhSi(011)", "about": "Part of a network of reactions for the thermal atomic layer deposition of RhSi on itself. The slab was cut from the crystal at rev-vdW-DF2's lattice (a = 5.570, b = 3.107, c = 6.393 Å), and is 7.0 Å thick, with its lowest 50% of atoms held and Si outermost. In rev-vdW-DF2 it had the lowest surface energy of 38 endings of 9 low-index faces that aren't polar, each in its smallest cell, at chemical potentials midway between those of the film's equilibria with its two neighbouring solids. In rev-vdW-DF2's tests of this slab with Cl, CO and an adatom, a finer k-mesh than the energies' moved an energy of adsorption by up to 0.02 eV (1.2%), and more held layers by 0.05 eV (3.8%), where the percentages are of those energies' mean size. The film is taken to be this form of the crystal, though it may grow in another, or be amorphous.", "method": "Plane-wave PAW DFT in our DFT code. rev-vdW-DF2 made the structures and vibrations, from starts that learned potentials proposed, and r²SCAN+rVV10, optB88-vdW and RPBE are single points on those structures. optB88-vdW is close kin to rev-vdW-DF2, so their agreement shows little. RPBE has no dispersion, so it binds large fragments too weakly, to the slab and to each other. A star marks what is adsorbed. Energies are electronic, with no zero-point energy unless they say so. PET-MAD ran with D3 dispersion. The slab is Rh48Si48, with its lowest 48 atoms held, in a cell of 1.58 nm² by 25 Å, with a dipole correction. Its k-mesh is 2×2 shifted for structures and 2×2 shifted for energies, which are extrapolated from a Gaussian smearing of 0.2 eV. Each energy had a search for lower electronic states. rev-vdW-DF2's also tested for a magnet, and the other methods have spin only where it found one. In a bond or a structure the slab's atoms are marked (s) and the layer's (l), and z is from the slab's highest atom under the layer alone. Atoms count as bonded within 1.22 times the sum of their covalent radii plus 0.1 Å, and hollows of different stacking aren't told apart. Wavenumbers are with the slab held still, so by the reduced mass the stretch of a bond to one of its atoms is too low, by up to about half where that atom is much the lighter. The layer is held still too, so the stretch of a heavy atom's bond to one of its light atoms can be several times too low. The layer's copies are spectators, and whatever the equation names is added to them. Every structure has that same count, which stay whole on the slab but are arranged anew, and its energy is taken against the layer alone, as its own search arranged it, which needn't be the lowest way. What is added can squeeze the spectators into the rest of a small cell, which can cost more than on a wide face at this coverage. Only a metal atom that is added, bare or in a complex, may bond to spectators, and not if one of its ligands is their like. Any other bond to one counts as another species, and so as another step. Whether such a layer would form, or last at a process's temperature, isn't tested here. Each reactant and product is at its lowest found, in a cell of its own with the whole layer. But Si3H8* was sought by landing the free molecule, so a lower form may lie behind a barrier. A path may pass through such a form, and the values still count from the given one.", "the_layer_alone_in_rev-vdW-DF2": {"copies_by_their_bonds": {"F to 1 Si": 13, "F to 1 Rh and 1 Si": 3}, "it_rebuilds_the_face": "It moves atoms of the slab by up to about 1.8 Å."}, "search": "The learned potential PET-MAD began 18 scans and 40 guesses with the bonds half made, tried tops in 80 further arrangements of the spectators, and refined the lowest. A further search put DFT's top on the clean face among the spectators. DFT tried only the lowest few paths, and a lower one may exist. Moves between sites, of the spectators too, are taken to be faster than the step.", "known_errors": ["Against 15 barriers of small molecules on Ru, Rh, Ir and NiAl, derived from measurements (three are those of functionals that match molecular beams, one of them RPBE), the mean absolute error was 0.41 eV (46% of the mean size) in rev-vdW-DF2, 0.50 (55%) in r²SCAN+rVV10, 0.35 (39%) in optB88-vdW and 0.16 (18%) in RPBE. On average rev-vdW-DF2 put the 7 from the gas 0.56 eV (77%) too low, the 5 splittings on the surface 0.29 eV (31%) too low and the 3 recombinations 0.28 eV (22%) too high. In rev-vdW-DF2, 29 differences between them of over 0.2 eV (0.87 on average) were 58% off, and 86% had the right sign. So rev-vdW-DF2 missed our pass mark (0.2 eV and 25%, with differences under 50% off and 85% right in sign). RPBE met it. Trends between faces are barely tested. No measured case had a halogen, a precursor or a large ligand, or was on Mo or a silicide.", "That check is of clean faces. Among spectators only two values were checked, water's binding among O on Ru and CO's barrier to burning among O on Rh (with 0.44 of a layer, against the measured 0.5), and the mean absolute error was 0.18 eV (20% of the mean size) in rev-vdW-DF2, 0.33 (37%) in r²SCAN+rVV10, 0.18 (21%) in optB88-vdW and 0.27 (30%) in RPBE. These are too few for a pass.", "A lower arrangement may exist. A fragment that is no step's reactant has seldom had such a start.", "Of 161 random states and tops on covered faces, a search twice as long from another seed found one lower by over 0.1 eV for 29 (18%), by 1.12 eV at most, and only a higher one for 25. It found one for 1 of the 2 that had none.", "In 14 random cases with no spin in the narrower cells, VASP's r²SCAN+rVV10 gave the saddles' heights over their two ends within 0.008 eV of this program's on average (1.0% of their mean size), and 0.04 eV at worst."], "outcome": "The top is a saddle that was converged on DFT's forces, with a negative curvature along its mode. DFT relaxations from its two sides gave the structures before and after it. Those could stop at 0.05 eV/Å, so either may be a shelf and no true minimum. It's the highest point of a path of several stages, not all of which DFT followed. The reactants are still whole on both sides of this saddle, so it only changes how they're bound. ", "top_above_the_reactants_eV": {"covered": {"r²SCAN+rVV10": 0.15, "optB88-vdW": 0.37, "RPBE": 0.37}, "clean": {"r²SCAN+rVV10": 0.99, "RPBE": 0.51}}, "top_above_the_free_molecule_eV": {"covered": {"r²SCAN+rVV10": -0.99, "optB88-vdW": -0.79, "RPBE": 0.82, "signs": "differ, but only by RPBE's"}, "clean": {"r²SCAN+rVV10": -0.36, "optB88-vdW": -0.29, "RPBE": 0.69}}, "top_above_the_products_eV": {"covered": {"r²SCAN+rVV10": 2.32, "optB88-vdW": 1.56, "RPBE": 1.47}, "clean": {"r²SCAN+rVV10": 2.25, "optB88-vdW": 1.77, "RPBE": 1.69}}, "reaction_energy_eV": {"covered": {"r²SCAN+rVV10": -2.17, "optB88-vdW": -1.19, "RPBE": -1.1, "signs": "agree"}}, "rise_of_the_top_from_the_clean_face_eV": {"r²SCAN+rVV10": -0.64, "optB88-vdW": -0.5, "RPBE": 0.14, "signs": "differ, but only by RPBE's"}, "rates": {"about": "By transition-state theory, at kT/h over the highest in free energy of the top and the two sides, with no tunnelling, diffusion or count of equivalent paths. Where two fragments meet, a constant is per site, and is to be multiplied by both coverages. The adsorbate's atoms vibrate harmonically on a rigid slab, with imaginary modes and those under 50 cm⁻¹ raised to that, which understates the entropy of what is loosely bound. They leave out the layer's own vibrations and the entropy of its arrangements.", "°C": [200, 300, 400], "forward": {"rev-vdW-DF2_zero_point_change_to_the_top_eV": -0.01, "rev-vdW-DF2_prefactor_over_the_top_at_300_°C_per_s": "6.4e+12", "log10_rate_constant_per_s": {"rev-vdW-DF2": [11.2, 11.5, 11.7], "r²SCAN+rVV10": [11.3, 11.6, 11.8], "optB88-vdW": [9.0, 9.7, 10.2], "RPBE": [8.9, 9.6, 10.1], "range": [2.4, 2.0, 1.7], "range_without_RPBE": [2.3, 1.9, 1.6]}}, "backward": {"rev-vdW-DF2_zero_point_change_to_the_top_eV": 0.05, "rev-vdW-DF2_prefactor_over_the_top_at_300_°C_per_s": "3.5e+13", "log10_rate_constant_per_s": {"rev-vdW-DF2": [-7.2, -3.5, -1.0], "r²SCAN+rVV10": [-11.7, -7.3, -4.2], "optB88-vdW": [-3.6, -0.6, 1.5], "RPBE": [-2.8, 0.1, 2.2], "range": [8.9, 7.4, 6.4], "range_without_RPBE": [8.1, 6.7, 5.7]}}, "from_the_gas": {"about": "Of an ideal gas that is trapped at every collision, and then either leaves or takes this step, on 15 sites a nm². It assumes a free way to where the path begins, which may be a ready hole in the layer, so the real chance may be orders of magnitude lower.", "collisions_per_site_and_s_at_10_Pa": [8400.0, 7600.0, 7000.0], "log10_chance_per_collision_if_the_way_in_is_free": {"rev-vdW-DF2": [0.0, 0.0, -0.1], "r²SCAN+rVV10": [0.0, 0.0, 0.0], "optB88-vdW": [0.0, 0.0, -0.3], "RPBE": [-14.9, -13.2, -12.0], "range": [14.9, 13.2, 12.0], "range_without_RPBE": [0.0, 0.0, 0.3]}}}, "in_rev-vdW-DF2": {"apart": {"Si3H8*": "H to 1 Rh (×2)", "H*": "H to 2 Rh", "SiH3SiHSiH3*": "Si to 2 Rh; H to 1 Rh (×3); Si to 2 Rh and 1 Si"}, "along_the_path": {"before": {"eV_against_the_top_on_the_structures_mesh": -0.14, "parting_Si5–H6_Å": 1.59, "bonded": "H to 1 Rh"}, "top": {"eV_against_the_top_on_the_structures_mesh": 0.0, "parting_Si5–H6_Å": 1.62, "bonded": "H to 1 Rh (×2); Si to 1 Rh"}, "after": {"eV_against_the_top_on_the_structures_mesh": -0.72, "bonded": "Si to 1 Rh; H to 1 Rh (×3); Si to 2 Rh"}}, "at_the_top": {"bonds_to_the_slab_Å": {"H2–Rh(s)": [1.9], "Si5–Rh(s)": [2.82], "H6–Rh(s)": [1.74]}, "own_bonds_Å": {"Si1–H2": 1.56, "Si1–H3": 1.48, "Si1–H4": 1.49, "Si1–Si5": 2.35, "Si5–H6": 1.62, "Si5–H7": 1.48, "Si5–Si8": 2.38, "Si8–H9": 1.49, "Si8–H10": 1.49, "Si8–H11": 1.49}, "bader_charge_e": 0.39, "bader_charges_e": {"Si1": 1.98, "Si5": 1.04, "Si8": 2.09}, "work_function_eV": {"the_layer_alone": 6.76, "with_it": 6.13}, "wavenumbers_cm-1": "38i 52 76 97 116 139 163 184 320 331 368 396 408 492 506 581 593 722 772 809 858 907 910 925 1223 1516 1794 2149 2180 2190 2209 2228 2266", "to_the_nearest_spectators_Å": ["H7–F(l) 2.08", "H11–F(l) 2.66", "H3–F(l) 2.68"]}}, "notes": ["Si3H8* is bound differently on the clean face (Si to 1 Rh and 1 Si; H to 1 Rh (×2); H to 1 Si (×2); Si to 1 Rh), so the two faces' values are of unlike states.", "The two faces' tops are bound in unlike ways, so their difference includes a change of path.", "In RPBE the reactant lies above the free molecule at this structure, so barriers and rates from that state mean little there."], "doubts": ["The barrier to getting through the layer from the gas has no estimate here, and may be what limits this step.", "Some of these results are doubtful; see the notes after them."], "notes_on_the_results": {"doubts": ["Si3H8*, with the layer, moves an atom of the slab by about 2.11 Å, so it doesn't simply lie on the face as that was cut.", "In rev-vdW-DF2 3 of 5 starts of Si3H8* on the clean face didn't stay as they were. The lowest of those became SiH3SiHSiH3* + H*, 0.37 eV below the given state, which may be short-lived.", "On PET-MAD 14 of 48 starts of Si3H8* on the clean face broke up, so it may split as it lands. Its state is only the lowest that stayed whole.", "SiH3SiHSiH3*, with the layer, moves an atom of the slab by about 1.84 Å, so it doesn't simply lie on the face as that was cut.", "In rev-vdW-DF2 3 of 4 starts of SiH3SiHSiH3* didn't stay as they were. The lowest of those became SiH3SiHSiH2* + H*, 0.52 eV below the given state, which may be short-lived.", "The top, with the layer, moves an atom of the slab by about 1.79 Å, so it doesn't simply lie on the face as that was cut."]}, "run_times": ["a search for a fragment's layers with the learned potential PET-MAD (128 atoms): 7,575 s on 16 vCPUs (AMD EPYC).", "anneals by molecular dynamics, and relaxations with a learned potential, and not DFT (112 atoms): 118 s on one shared H100.", "relaxations with a learned potential, and not DFT (112 atoms): 3 s on one shared H100.", "rev-vdW-DF2 relaxation of a slab in our DFT code, 5 runs (112 atoms): 119 to 319 s each on 16 vCPUs (AMD EPYC, Intel Xeon).", "rev-vdW-DF2 single point on a slab in our DFT code, with a search for lower electronic states, 6 runs (112 to 123 atoms): 35 to 726 s each on 16 vCPUs (AMD EPYC, Intel Xeon).", "a search for a fragment's poses with the learned potential PET-MAD (107 atoms): 366 s on 16 vCPUs (AMD EPYC).", "a search for a step's saddles with the learned potential PET-MAD, 3 runs (107 to 123 atoms): 1,312 to 4,502 s each on 16 vCPUs (AMD EPYC, Intel Xeon).", "a search for a fragment's poses among spectators with the learned potential PET-MAD (123 atoms): 1,818 s on 16 vCPUs (AMD EPYC).", "rev-vdW-DF2 search for a saddle and its ends in our DFT code, with the learned potential PET-MAD choosing the steps, 2 runs (123 atoms): 1,672 to 16,914 s each on 16 vCPUs (Intel Xeon).", "r²SCAN+rVV10 single point on a slab in our DFT code, with a search for lower electronic states, 3 runs (112 to 123 atoms): 165 to 321 s each on 16 vCPUs (AMD EPYC, Intel Xeon).", "optB88-vdW single point on a slab in our DFT code, with a search for lower electronic states, 3 runs (112 to 123 atoms): 54 to 143 s each on 16 vCPUs (Intel Xeon).", "RPBE single point on a slab in our DFT code, with a search for lower electronic states, 3 runs (112 to 123 atoms): 32 to 42 s each on 16 vCPUs (AMD EPYC, Intel Xeon).", "rev-vdW-DF2 force constants of an adsorbate by finite differences in our DFT code, 2 runs (123 atoms): 947 to 1,431 s each on 16 vCPUs (Intel Xeon)."]}